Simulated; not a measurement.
{"formula": "BaGaH5", "space_group": "P2_1", "property": "Seebeck coefficient against doping and temperature", "of": {"carriers": "electrons"}, "method": {"name": "Boltzmann equation at a constant relaxation time, on r²SCAN's bands with spin–orbit coupling", "program": "The DFT code and BoltzTraP2 26.3.1", "known_error": "In our only tests with gaps over 1 eV in r²SCAN, on three oxides and TiCoSb, whose gaps reach 2.2 eV, it fell short of all 14 measured coefficients, typically by a third. Our checks add no k-points between the lines that a note describes, so a value can occasionally be off by several times what they show, above all where many bands cross near an edge, as in a supercell."}, "notes": ["Each mass is that of one parabolic band with as many electrons and the same conductivity or Seebeck coefficient.", "The values without an axis are for grains of all orientations side by side. In so low a symmetry the axes are the conductivity's principal ones, which are found anew at each doping and temperature.", "While one sign of carrier conducts, the coefficient depends on how the relaxation time changes with energy, and not on its length. The second set of values has scattering in proportion to the density of states, which in doped crystals missed measurements by more, nearly always falling short, and sometimes had the wrong sign.", "The highest power factor is sought among the dopings of 10¹⁷ to 10²¹ per cm³ that give the coefficient the carriers' own sign, and leave the Fermi level within 0.5 eV of the gap.", "Doping only moves the Fermi level in the static crystal's bands, which is crude at 10²¹ per cm³. Phonon drag and polarons are left out, and whether the crystal can be so doped or so heated isn't calculated.", "The remaining notes are on the crystal's structure and ground state.", "The gap in r²SCAN is typically 20 to 30% too narrow, by our tests."], "structure": {"cell": {"a": 4.991, "b": 4.564, "c": 8.623, "beta": 90.03}, "sites": [["Ba", "2a", 0.2491, 0, 0.3375], ["Ga", "2a", 0.2514, 0.0892, 0.8586], ["H", "2a", -0.0037, 0.9839, 0.7627], ["H", "2a", 0.2477, 0.9724, 0.0283], ["H", "2a", 0.2507, 0.4965, 0.5162], ["H", "2a", 0.2513, 0.4359, 0.8415], ["H", "2a", 0.4894, 0.4842, 0.2333]], "relaxed_in": "r²SCAN", "starting_structure": "a calculated one from the Materials Project"}, "values": {"net_doping_per_cm3": [1e+18, 1e+19, 1e+20, 1e+21], "seebeck_coefficient_microvolt_per_K": {"300 K": [-517, -321, -140, -29], "600 K": [-601, -403, -211, -60], "900 K": [-650, -452, -257, -95]}, "seebeck_coefficient_with_scattering_by_density_of_states_microvolt_per_K": {"300 K": [-472, -277, -107, -12], "600 K": [-561, -364, -176, -22], "900 K": [-607, -409, -215, -38]}, "seebeck_coefficient_by_axis_microvolt_per_K": {"best conducting": {"300 K": [-521, -325, -144, -27], "600 K": [-604, -406, -213, -54], "900 K": [-648, -450, -254, -82]}, "second": {"300 K": [-500, -303, -119, -34], "600 K": [-580, -382, -192, -74], "900 K": [-641, -443, -252, -126]}, "third": {"300 K": [-530, -334, -153, -32], "600 K": [-618, -420, -227, -77], "900 K": [-670, -472, -277, -114]}}, "conductivity_over_relaxation_time_1e18_per_ohm_m_s": {"300 K": [0.046, 0.46, 4.5, 36], "600 K": [0.043, 0.43, 4.2, 35], "900 K": [0.04, 0.4, 3.9, 33]}, "conductivity_over_relaxation_time_by_axis_1e18_per_ohm_m_s": {"best conducting": {"300 K": [0.093, 0.93, 9.2, 76], "600 K": [0.089, 0.89, 8.8, 72], "900 K": [0.083, 0.83, 8.2, 66]}, "second": {"300 K": [0.031, 0.3, 2.6, 17], "600 K": [0.024, 0.24, 2.2, 16], "900 K": [0.021, 0.21, 2.0, 16]}, "third": {"300 K": [0.015, 0.15, 1.6, 15], "600 K": [0.016, 0.16, 1.6, 16], "900 K": [0.016, 0.16, 1.6, 16]}}, "fermi_level_above_the_conduction_band_bottom_eV": {"300 K": [-0.09, -0.03, 0.05, 0.29], "600 K": [-0.24, -0.12, 0.02, 0.28], "900 K": [-0.41, -0.23, -0.03, 0.26]}, "conductivity_mass_in_electron_masses": {"300 K": [0.61, 0.61, 0.63, 0.78], "600 K": [0.65, 0.66, 0.67, 0.81], "900 K": [0.7, 0.71, 0.72, 0.86]}, "seebeck_mass_in_electron_masses": {"300 K": [1.2, 1.2, 1.2, 0.96], "600 K": [1.2, 1.2, 1.1, 1.0], "900 K": [1.1, 1.1, 1.1, 1.1]}, "highest_power_factor_over_relaxation_time_1e10_W_per_m_K2_s": {"300 K": 8.8, "600 K": 20, "900 K": 33}, "doping_at_that_power_factor_per_cm3": {"300 K": 9e+19, "600 K": 2e+20, "900 K": 4e+20}, "seebeck_coefficient_at_that_power_factor_microvolt_per_K": {"300 K": -146, "600 K": -154, "900 K": -155}, "gap_of_these_bands_eV": 3.59}, "ground_state": {"method": "r²SCAN", "program": "dft", "energy_above_hull_meV_per_atom": 0, "magnetic_order": "none"}, "notes_on_the_results": {"notes": ["The bands have a gap of 3.59 eV, against a gap of 3.59 eV without spin–orbit coupling.", "Within 0.3 eV of their bottom, the conduction bands have minima at a point near k = (0, 0.13, 0) (2 valleys). Here k is in the reciprocal axes of the conventional cell. Valleys with a barrier of under 15 meV between them count as one. Where two bands cross, the interpolation can make the crossing look like a valley.", "The sums count the calculated bands' states within 1.2 eV of the band edges, with BoltzTraP2's limit on the Fermi function's argument (fd._FD_XMAX) set to 60. For the second set, our script finds the mean squared velocity at each energy in bins of 0.005 meV, on up to eight randomly shifted k-meshes.", "BoltzTraP2 interpolated the bands from 1,160 k-points that symmetry leaves distinct, and misses further points near the edges by about 1 meV. The crystal's lattice planes lie up to 8.6 Å apart, so each k-point near a band edge was put on a line of 12 across the zone, at right angles to those planes. As a check, the sums were repeated with lines of half as many, and with a Fourier series that is smoother from one line to the next, each time with other random shifts. That changes the given tables of Seebeck coefficients and conductivities by 1% or less, with a coefficient's size taken as at least 86 μV/K and at most 500.", "The remaining notes are on the crystal's structure and ground state.", "The crystal's structure is within 0.1 Å of space group Pmn2_1."]}, "run_times": {"this_property": ["r²SCAN+SOC single point with band energies, 3 runs (14 atoms, 48 k-points): from 21 s (bands at 145 k-points) to 25 s (bands at 152 k-points) on 16 vCPUs (Intel Xeon), summing to 69 s.", "r²SCAN+SOC single point with band energies, 4 runs (14 atoms, 48 k-points, bands at 211 k-points): 67 s to 2.0 min each on 16 vCPUs (Intel Xeon), summing to 6.5 min.", "BoltzTraP2, band interpolation and Boltzmann transport, 3 runs (14 atoms, 16 bands): from 23 s (867 irreducible k-points) to 26 s (1,160 irreducible k-points) on 4 vCPUs (AMD EPYC), summing to 73 s.", "BoltzTraP2, band interpolation and search for valleys (14 atoms, 16 bands, 322 irreducible k-points): 5 s on 4 vCPUs (AMD EPYC).", "Together these used 2.1 vCPU-hours."]}}